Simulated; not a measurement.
{"formula": "UPdPt6", "space_group": "P4/mmm", "property": "Bader charges", "method": {"name": "r²SCAN, with Bader's analysis of the density", "program": "our DFT code", "known_error": "In our tests on over 100 crystals, our DFT code's and VASP's mean charges of an element differed by 0.01 e in the median, and by about 0.3 e at most, in perchlorates, where our DFT code's match a calculation with all the electrons."}, "notes": ["A Bader charge is not an oxidation state: in a salt it's usually smaller, and in an alloy it also counts how the atoms share the space.", "Our own script averages the atoms' charges, and gives any maximum of the density on a bond between two like atoms of a non-metal or metalloid to those atoms.", "Electrons between the atoms, as in an electride, count as an atom's unless the density has a maximum there.", "The values leave out spin–orbit coupling.", "The remaining notes are on the crystal's structure and ground state.", "A partly filled 5f shell has several states in r²SCAN, and a calculation can end in one that is up to 0.1 eV per atom above the lowest, with another gap and another ranking of the magnetic orders. In our tests, r²SCAN's volumes for metals with moments on uranium ran from 4% too small to 7% too large.", "DFT can miss strong correlation in the 5f bands of uranium, so the real states at the Fermi level may be quite different.", "r²SCAN can give a metal moments that are too large, or that the real one lacks, and can choose the wrong order."], "caution": "The crystal's structure or ground state is in some doubt; see the notes after the results.", "values": {"mean_charges_e": {"U": 1.8, "Pd": 0.1, "Pt": -0.32}, "mean_basin_volumes_Å3": {"U": 15.7, "Pd": 14.5, "Pt": 16.8}}, "structure": {"cell": {"a": 5.684, "c": 4.06}, "sites": [["U", "1a", 0, 0, 0], ["Pd", "1c", 0.5, 0.5, 0], ["Pt", "2f", 0, 0.5, 0], ["Pt", "4k", 0.2514, 0.2514, 0.5]], "relaxed_in": "r²SCAN", "starting_structure": "a calculated one from the Alexandria database"}, "ground_state": {"method": "r²SCAN", "program": "our DFT code", "energy_above_hull_meV_per_atom": 6, "magnetic_order": "antiferromagnetic"}, "notes_on_the_results": {"notes": ["The remaining notes are on the crystal's structure and ground state.", "The ground state's moments on uranium are the spins alone, without the orbital moments that spin–orbit coupling brings. The real moments on uranium, and their order, may be quite different, and in many such metals they vanish.", "Spin–orbit coupling takes the ground state's density of states at the Fermi level from 0.72 to 0.94 per eV per atom. So large a change may come from a sharp peak, and is then unreliable.", "Spin–orbit coupling takes the ground state's largest spin moment from 1.07 to 0.39 μB."]}, "run_times": {"this_property": ["Our DFT code, r²SCAN single point with Bader charges (16 atoms, 360 k-points, spin-polarised): 2.5 min on 16 vCPUs (Intel Xeon)."]}}